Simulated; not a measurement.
{"formula": "NiCu3", "space_group": "C2/m", "property": "electron–phonon coupling and superconductivity", "method": {"name": "Harmonic phonons and their coupling to the electrons by linear response in r²SCAN, without spin–orbit coupling, and then the isotropic Eliashberg equations, with an assumed μ* of 0.13, the conventional value (arXiv:cond-mat/9604124), which we take at the phonons' root mean square energy", "program": "dft", "known_error": "In our tests on 39 superconductors it gave 0.3 to 5.5 times the measured transition temperature, and typically 1.3 times, on 20 its λ was typically 1.5 times the value inferred from experiment, and a few metals that hardly superconduct, or don't, got transitions of up to 12 K."}, "notes": ["The mesh of phonons stands for a supercell 11 Å wide. The electrons' smearing of 0.4 eV, with which the phonons were calculated, can hide a weak charge-density wave. For the sums over the Fermi surface, the phonons and their coupling were interpolated onto a much denser mesh.", "A transition temperature of zero means that none was found down to 0.1 K."], "caution": "Some of these results are doubtful; see the notes after them.", "values": {"electron_phonon_coupling_lambda": 0.1, "lambda_by_the_element_that_moves": {"Ni": 0.03, "Cu": 0.08}, "three_lowest_branches_share_of_lambda_percent": 32, "most_strongly_coupled_share_of_the_zone_that_gives_half_of_lambda_percent": 43, "superconducting_temperature_K": 0.0, "superconducting_temperature_at_other_mu_star_K": {"0.10": 0, "0.16": 0}, "superconducting_temperature_anisotropic_K": 0.0, "sommerfeld_coefficient_with_phonon_enhancement_mJ_per_K2_per_mol_of_formula_units": 5.0, "states_of_both_spins_at_fermi_level_per_eV_per_atom": 0.48, "plasma_energy_eV": 6.3, "root_mean_square_fermi_speed_1e6_m_per_s": 0.59, "coupling_weighted_logarithmic_mean_phonon_energy_meV": 20, "coupling_weighted_root_mean_square_phonon_energy_meV": 23, "lambda_times_mean_square_phonon_energy_meV2": 52, "phonon_energy_below_which_half_of_lambda_lies_meV": 22, "highest_phonon_energy_meV": 35}, "structure": {"cell": {"a": 8.308, "b": 2.51, "c": 4.335, "beta": 100.17}, "sites": [["Ni", "2a", 0, 0, 0], ["Cu", "2d", 0, 0.5, 0.5], ["Cu", "4i", 0.2516, 0, 0.7526]], "relaxed_in": "r²SCAN", "starting_structure": "a calculated one from the Alexandria database"}, "ground_state": {"method": "r²SCAN", "program": "dft", "energy_above_hull_meV_per_atom": 26, "magnetic_order": "none"}, "notes_on_the_results": {"notes": ["With an eighth of the points on the mesh for the Fermi surface, λ comes out 2% higher. The full mesh's density of states is within 3% of the converged one. The phonons' own mesh wasn't refined. At q = (0, 0, 0.5), q = (0.5, 0.5, −0.5) and q = (1, 0, −0.5) in the reciprocal axes of the cell that is given, where a distortion would double the primitive cell, the phonons are merely interpolated, so an instability there could be missed."]}, "run_times": {"this_property": ["r²SCAN single point (4 atoms, 216 k-points): 6 s on 4 vCPUs (Intel Xeon).", "r²SCAN relaxation, 2 runs (4 atoms, 5 steps): 12 s (960 k-points) and 50 s (5,184 k-points) on 16 vCPUs (Intel Xeon).", "r²SCAN DFPT electron–phonon coupling with its ground state, Boltzmann resistivity and Eliashberg equations (4 atoms, 972 k-points, 36-point q-mesh, 18,432-point fine k- and q-mesh): 19 min on 60 vCPUs (Intel Xeon).", "Together these used 20 vCPU-hours."]}}